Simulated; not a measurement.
{"formula": "Gd3FeO6", "space_group": "Cmc2_1", "property": "Mössbauer parameters", "of": {"nucleus": "155Gd"}, "method": {"name": "r²SCAN", "program": "dft", "known_error": "In our tests its isomer shifts missed 17 measured ones by 0.02 mm/s on average, of a range of 0.7."}, "notes": ["The parameters are for atoms at rest. Velocities are for the γ ray of 86.5 keV. They are calculated without the U, on the structure and in the magnetic order that r²SCAN+U gave. The coupling is eQVzz, for the ground level's tabulated quadrupole moment Q of +1270 mb (Stone, IAEA, INDC(NDS)-0833, 2021). A site's number counts its element's sites in the structure's order.", "The isomer shift is against a source in SmPd₃, from the density at the nucleus by a straight line that is fitted to the measured shifts of 17 sites. Thirteen of those sites are in closely related silicides, and none is in an oxide. In our tests on three metals, Vzz was 0.4 to 1.6 times the measured one.", "Spin–orbit coupling is left out, which can move the gradients at and beside Gd. In our tests it moved some heavy elements' by next to nothing, and Bi's in Bi₂Se₃ by over half.", "The gradients are those of the magnetic state, whose order, uneven filling of the orbitals or slight distortion can give a site a gradient or an asymmetry that the structure's symmetry forbids.", "Where the asymmetry is near 1, the signs and Vzz's axis say little.", "A range runs over a site's atoms, which the magnetic state makes differ.", "The remaining notes are on the crystal's structure and ground state.", "In our tests on oxides, the gap in r²SCAN with a U missed measured ones by 0.5 eV on average, and was about as often too wide as too narrow.", "r²SCAN+U can choose the wrong magnetic order, or give one to a crystal that really has none."], "caution": "The crystal's structure or ground state is in some doubt; see the notes after the results.", "values": {"sites": {"Gd1": {"isomer_shift_mm_per_s": 0.53, "quadrupole_coupling_mm_per_s": {"from": -1.34, "to": -1.28}, "Vzz_1e21_V_per_m2": {"from": -3.05, "to": -2.92}, "asymmetry": {"from": 0.18, "to": 0.2}}, "Gd2": {"isomer_shift_mm_per_s": 0.52, "quadrupole_coupling_mm_per_s": -7.22, "Vzz_1e21_V_per_m2": -16.4, "asymmetry": 0.81, "Vzz_axis": "at 35° to its shortest bond (to O)"}}, "mean_isomer_shift_mm_per_s": 0.52}, "structure": {"cell": {"a": 8.974, "b": 11.26, "c": 5.505}, "sites": [["Gd", "4a", 0, 0.1031, 0], ["Gd", "8b", 0.1927, 0.3943, 0.0451], ["Fe", "4a", 0, 0.3081, 0.5762], ["O", "4a", 0, 0.284, 0.2372], ["O", "4a", 0, 0.4605, 0.7251], ["O", "8b", 0.1571, 0.2372, 0.7536], ["O", "8b", 0.1603, 0.0152, 0.2734]], "relaxed_in": "r²SCAN+U (U = 2.5 eV on Fe)", "starting_structure": "a calculated one from the Materials Project"}, "ground_state": {"method": "r²SCAN+U", "program": "dft", "energy_above_hull_meV_per_atom": 9, "magnetic_order": "ferrimagnetic", "kind_of_order_is_decided_in_this_method": false}, "notes_on_the_results": {"notes": ["No hyperfine field is given, since in our tests at Eu and Gd its contact part was 3 to 8 times the whole measured field.", "The remaining notes are on the crystal's structure and ground state.", "The magnetic order is undecided, since the lowest states are too close to rank with confidence.", "The gap depends on the order: in r²SCAN+U and on the same k-points, another state, with opposed spins and no net moment, has a gap that is 0.09 eV wider."]}, "run_times": {"this_property": ["r²SCAN single point (20 atoms, 30 k-points, spin-polarised): 34 s on 4 vCPUs (AMD EPYC).", "r²SCAN single point (20 atoms, 147 k-points, spin-polarised): 37 s on 16 vCPUs (AMD EPYC).", "r²SCAN single point with electric field gradients (20 atoms, 147 k-points, spin-polarised): 1.8 min on 16 vCPUs (AMD EPYC).", "Together these used 41 vCPU-minutes."]}}